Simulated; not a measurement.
{"series": "dissociative adsorption, as the site changes (reaction: BCl₃(g) → BCl₂* + Cl*; crystal: Si; face: (001)-2×1 with rebonded SB steps; cover of the other sites: H)", "what_changes": "the site", "about": "These values are gathered from the members' own records, and the series may have further members that aren't given here. A pair of members is compared in the methods that have both. The methods disagree on it if two put it in opposite orders, each by more than any stated margin, and it's otherwise too close to tell if one is within that margin. Signs are counted likewise. A percentage is null where the mean size is within the margin. Agreement between methods doesn't show that they're right.", "quantities": [{"quantity": "the largest rise on the whole way from the reactants to the products, any desorption included, in eV", "methods_and_checks": [{"for": ["at the two atoms of the upper terrace's last dimer (bare Si and bare Si)"], "about": "Plane-wave PAW DFT on slabs in the DFT code, with no zero-point terms. A learned potential proposed the structures, r²SCAN+rVV10 converged them, and any other method is a single point on those. This sort of step missed our check against measurements. Against 3 measured activation energies of hydrides' and HCl's sticking on Si(001) and Ge(001), with zero-point terms added and the lowest of our mechanisms for each, r²SCAN+rVV10 was off by 0.33 eV on average (98% of their mean size), and too low in each. On the same structures the error was 0.26 eV (77%) in HSE06-D3(BJ), 0.21 eV (62%) in rev-vdW-DF2, 0.19 eV (57%) in RPBE. An apparent activation energy of sticking is only a rough measure of the saddle's energy from the gas. RPBE has no dispersion term, so can put a state that dispersion binds, as it does a large adsorbed molecule, far too high. The methods' agreement is therefore also counted without it. A value “on a cluster” is a hybrid's on the slab, corrected to the named method on a cluster that is cut from it, and so isn't independent of that hybrid's."}, {"for": ["at two neighbouring rebonded atoms at a step's foot (bare Si and bare Si)"], "about": "Plane-wave PAW DFT on slabs in the DFT code, with no zero-point terms. A learned potential proposed the structures, r²SCAN+rVV10 converged them, and any other method is a single point on those. This sort of step missed our check against measurements. Against 3 measured activation energies of hydrides' and HCl's sticking on Si(001) and Ge(001), with zero-point terms added and the lowest of our mechanisms for each, r²SCAN+rVV10 was off by 0.33 eV on average (98% of their mean size), and too low in each. On the same structures the error was 0.26 eV (77%) in HSE06-D3(BJ), 0.21 eV (62%) in rev-vdW-DF2, 0.19 eV (57%) in RPBE. An apparent activation energy of sticking is only a rough measure of the saddle's energy from the gas. RPBE has no dispersion term, so can put a state that dispersion binds, as it does a large adsorbed molecule, far too high. The methods' agreement is therefore also counted without it."}], "members": [{"member": "at the two atoms of the upper terrace's last dimer (bare Si and bare Si)", "note": "Its own record lists a doubt. In one of its states a bare dimer is flat, and the methods disagree on what that costs.", "r²SCAN+rVV10": 0.02, "HSE06-D3(BJ)": 0.0, "rev-vdW-DF2": 0.0, "RPBE": 0.27}, {"member": "at two neighbouring rebonded atoms at a step's foot (bare Si and bare Si)", "note": "No saddle was found.", "r²SCAN+rVV10": 0.0}]}, {"quantity": "the reaction energy, in eV", "methods_and_checks": [{"for": ["at the two atoms of the upper terrace's last dimer (bare Si and bare Si)"], "about": "Plane-wave PAW DFT on slabs in the DFT code, with no zero-point terms. A learned potential proposed the structures, r²SCAN+rVV10 converged them, and any other method is a single point on those. This sort of step missed our check against measurements. Against 3 measured activation energies of hydrides' and HCl's sticking on Si(001) and Ge(001), with zero-point terms added and the lowest of our mechanisms for each, r²SCAN+rVV10 was off by 0.33 eV on average (98% of their mean size), and too low in each. On the same structures the error was 0.26 eV (77%) in HSE06-D3(BJ), 0.21 eV (62%) in rev-vdW-DF2, 0.19 eV (57%) in RPBE. An apparent activation energy of sticking is only a rough measure of the saddle's energy from the gas. RPBE has no dispersion term, so can put a state that dispersion binds, as it does a large adsorbed molecule, far too high. The methods' agreement is therefore also counted without it. A value “on a cluster” is a hybrid's on the slab, corrected to the named method on a cluster that is cut from it, and so isn't independent of that hybrid's."}, {"for": ["at two neighbouring rebonded atoms at a step's foot (bare Si and bare Si)"], "about": "Plane-wave PAW DFT on slabs in the DFT code, with no zero-point terms. A learned potential proposed the structures, r²SCAN+rVV10 converged them, and any other method is a single point on those. This sort of step missed our check against measurements. Against 3 measured activation energies of hydrides' and HCl's sticking on Si(001) and Ge(001), with zero-point terms added and the lowest of our mechanisms for each, r²SCAN+rVV10 was off by 0.33 eV on average (98% of their mean size), and too low in each. On the same structures the error was 0.26 eV (77%) in HSE06-D3(BJ), 0.21 eV (62%) in rev-vdW-DF2, 0.19 eV (57%) in RPBE. An apparent activation energy of sticking is only a rough measure of the saddle's energy from the gas. RPBE has no dispersion term, so can put a state that dispersion binds, as it does a large adsorbed molecule, far too high. The methods' agreement is therefore also counted without it."}], "members": [{"member": "at the two atoms of the upper terrace's last dimer (bare Si and bare Si)", "note": "Its own record lists a doubt. In one of its states a bare dimer is flat, and the methods disagree on what that costs.", "r²SCAN+rVV10": -2.34, "HSE06-D3(BJ)": -2.42, "rev-vdW-DF2": -2.18, "RPBE": -1.69, "ωB97M-V on a cluster": -2.48}, {"member": "at two neighbouring rebonded atoms at a step's foot (bare Si and bare Si)", "r²SCAN+rVV10": -2.62, "HSE06-D3(BJ)": -2.76, "rev-vdW-DF2": -2.61, "RPBE": -1.94, "ωB97M-V": -3.01}], "agreement": {"margin": 0.03, "all methods but RPBE and ωB97M-V on a cluster": {"on_each_member's_sign": {"agree": 2, "disagree": 0}, "on_each_pair's_order": {"agree": 1, "disagree": 0}}, "all methods": {"on_each_member's_sign": {"agree": 2, "disagree": 0}, "on_each_pair's_order": {"agree": 1, "disagree": 0}}, "HSE06-D3(BJ) against r²SCAN+rVV10": {"on_each_member's_sign": {"agree": 2, "disagree": 0}, "on_each_pair's_order": {"agree": 1, "disagree": 0}, "mean_difference": -0.11, "mean_absolute_difference_as_percent_of_the_mean_size": 4.4, "mean_absolute_difference_in_changes_between_members_as_percent_of_their_mean_size": 21.4}, "rev-vdW-DF2 against r²SCAN+rVV10": {"on_each_member's_sign": {"agree": 2, "disagree": 0}, "on_each_pair's_order": {"agree": 1, "disagree": 0}, "mean_difference": 0.085, "mean_absolute_difference_as_percent_of_the_mean_size": 3.4, "mean_absolute_difference_in_changes_between_members_as_percent_of_their_mean_size": 53.6}, "RPBE against r²SCAN+rVV10": {"on_each_member's_sign": {"agree": 2, "disagree": 0}, "on_each_pair's_order": {"agree": 1, "disagree": 0}, "mean_difference": 0.665, "mean_absolute_difference_as_percent_of_the_mean_size": 26.8, "mean_absolute_difference_in_changes_between_members_as_percent_of_their_mean_size": 10.7}}}]}